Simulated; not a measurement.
{"series": "Capture at the levels of Li_Zn–N_O in wurtzite ZnO", "what_changes": "the charge", "about": "These values are gathered from the members' own records, and the series may have further members that aren't given here. A pair of members is compared in the methods that have both. The methods disagree on it if two put it in opposite orders, each by more than any stated margin, and it's otherwise too close to tell if one is within that margin. Signs are counted likewise. A percentage is null where the mean size is within the margin. Agreement between methods doesn't show that they're right.", "quantities": [{"quantity": "the level above the valence band, in eV", "methods_and_checks": ["DFT, in supercells of 120 to 224 sites, with the screened hybrid HSE06, r²SCAN with 1/ε∞ of exact exchange (DD-r²SCAN), the middle-range hybrid HISS and plain r²SCAN. Each has its own band edges and its own curves, along the line between the two charges' minima. A small v is a vacancy. HSE06's levels passed their lab check, missing 55 measured ones, mostly in Si, Ge and GaN, by 0.13 eV on average (10% of the gap), while HISS's and r²SCAN's failed it. HSE06's differences within a host missed by 0.14 eV, nearly their own mean size, its only three in oxides were about 0.4 eV too shallow, and no gate oxide or silicon nitride was checked."], "members": [{"member": "(+2/+1)", "note": "+1 is never the stable charge. Its own record has further notes.", "HSE06": 1.23, "DD-r²SCAN": 1.72, "HISS": 1.75, "r²SCAN": 0.29}, {"member": "(0/-1)", "note": "0 is never the stable charge.", "HSE06": 0.94, "DD-r²SCAN": 1.4, "HISS": 1.44, "r²SCAN": 0.3}], "agreement": {"margin": 0.03, "all methods": {"on_each_member's_sign": {"disagree": 0}, "on_each_pair's_order": {"agree": 0, "disagree": 0}}, "DD-r²SCAN against HSE06": {"on_each_member's_sign": {"disagree": 0}, "on_each_pair's_order": {"disagree": 0}, "mean_difference": 0.475, "mean_absolute_difference_as_percent_of_the_mean_size": 43.8, "mean_absolute_difference_in_changes_between_members_as_percent_of_their_mean_size": 10.3}, "HISS against HSE06": {"on_each_member's_sign": {"disagree": 0}, "on_each_pair's_order": {"disagree": 0}, "mean_difference": 0.51, "mean_absolute_difference_as_percent_of_the_mean_size": 47.0, "mean_absolute_difference_in_changes_between_members_as_percent_of_their_mean_size": 6.9}, "r²SCAN against HSE06": {"on_each_member's_sign": {"disagree": 0}, "on_each_pair's_order": {"agree": 0, "disagree": 0}, "mean_difference": -0.79, "mean_absolute_difference_as_percent_of_the_mean_size": 72.8, "mean_absolute_difference_in_changes_between_members_as_percent_of_their_mean_size": 103.4}}}, {"quantity": "the mean of the two charges' relaxation energies, in eV", "methods_and_checks": ["DFT, in supercells of 120 to 224 sites, with the screened hybrid HSE06, r²SCAN with 1/ε∞ of exact exchange (DD-r²SCAN), the middle-range hybrid HISS and plain r²SCAN. Each has its own band edges and its own curves, along the line between the two charges' minima. A small v is a vacancy. These missed their lab check: 20 in HSE06, mostly in GaN, were too large by 0.17 eV on average (53% of their mean), as an offset and not a factor, though changes within a host were good to 28%."], "members": [{"member": "(+2/+1)", "note": "+1 is never the stable charge. Its own record has further notes. HSE06's and r²SCAN's rest on an extended curve.", "HSE06": 1.42, "DD-r²SCAN": 1.51, "HISS": 1.61, "r²SCAN": 1.14}, {"member": "(0/-1)", "note": "0 is never the stable charge. r²SCAN's rests on an extended curve.", "HSE06": 0.74, "DD-r²SCAN": 0.86, "HISS": 1.04, "r²SCAN": 0.32}], "agreement": {"margin": 0.03, "all methods": {"on_each_member's_sign": {"disagree": 0}, "on_each_pair's_order": {"disagree": 0}}, "DD-r²SCAN against HSE06": {"on_each_member's_sign": {"disagree": 0}, "on_each_pair's_order": {"disagree": 0}, "mean_difference": 0.105, "mean_absolute_difference_as_percent_of_the_mean_size": 9.7, "mean_absolute_difference_in_changes_between_members_as_percent_of_their_mean_size": 4.4}, "HISS against HSE06": {"on_each_member's_sign": {"disagree": 0}, "on_each_pair's_order": {"disagree": 0}, "mean_difference": 0.245, "mean_absolute_difference_as_percent_of_the_mean_size": 22.7, "mean_absolute_difference_in_changes_between_members_as_percent_of_their_mean_size": 16.2}, "r²SCAN against HSE06": {"on_each_member's_sign": {"disagree": 0}, "on_each_pair's_order": {"disagree": 0}, "mean_difference": -0.35, "mean_absolute_difference_as_percent_of_the_mean_size": 32.4, "mean_absolute_difference_in_changes_between_members_as_percent_of_their_mean_size": 20.6}}}, {"quantity": "the classical barrier to capturing an electron, in eV, where the level is in the gap and the curves give one under 2.5", "methods_and_checks": ["DFT, in supercells of 120 to 224 sites, with the screened hybrid HSE06, r²SCAN with 1/ε∞ of exact exchange (DD-r²SCAN), the middle-range hybrid HISS and plain r²SCAN. Each has its own band edges and its own curves, along the line between the two charges' minima. A small v is a vacancy. These missed their lab check: half of 16 in HSE06 were 0.12 to 2.3 eV where the measured activation energy is under 0.09, so a high one doesn't show that the real capture is slow."], "members": [{"member": "(+2/+1)", "note": "+1 is never the stable charge. Its own record has further notes. HSE06's and r²SCAN's rest on an extended curve.", "HSE06": 0.01, "DD-r²SCAN": 0.0, "HISS": 0.0, "r²SCAN": 0.02}, {"member": "(0/-1)", "note": "0 is never the stable charge."}]}, {"quantity": "the classical barrier to capturing a hole, in eV, where the level is in the gap and the curves give one under 2.5", "methods_and_checks": ["DFT, in supercells of 120 to 224 sites, with the screened hybrid HSE06, r²SCAN with 1/ε∞ of exact exchange (DD-r²SCAN), the middle-range hybrid HISS and plain r²SCAN. Each has its own band edges and its own curves, along the line between the two charges' minima. A small v is a vacancy. These missed their lab check: half of 16 in HSE06 were 0.12 to 2.3 eV where the measured activation energy is under 0.09, so a high one doesn't show that the real capture is slow."], "members": [{"member": "(+2/+1)", "note": "+1 is never the stable charge. Its own record has further notes.", "HSE06": 0.0, "DD-r²SCAN": 0.03, "HISS": 0.01}, {"member": "(0/-1)", "note": "0 is never the stable charge. HSE06's, DD-r²SCAN's, HISS's and r²SCAN's rest on an extended curve.", "HSE06": 0.06, "r²SCAN": 0.0}]}]}